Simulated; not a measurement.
{"formula": "C15H9BrMnN3O3", "space_group": "P-1", "property": "refractive index and optical absorption", "method": {"name": "r²SCAN+rVV10 by independent particles, moved to HSE06's gap, without excitons, local fields, phonons or spin–orbit coupling", "program": "dft", "known_error": "In our tests on three crystals of molecules or rare-gas atoms the refractive index was 6 to 9% too high, partly because their relaxed cells are denser than the measured ones."}, "notes": ["The onsets rest on HSE06's gap, which is too narrow in such crystals, and leave out excitons, which lower a real edge and so take back much of that error, or reverse it. In our two tests, that gap lay 0.3 and 0.4 eV above the measured edge of absorption.", "Coordinates of k are in the reciprocal axes of the conventional cell.", "The remaining notes are on the crystal's structure and ground state.", "In a crystal of molecules, the gap in r²SCAN+rVV10 was typically 35 to 45% narrower than by G₀W₀ in our tests."], "structure": {"cell": {"a": 6.659, "b": 10.506, "c": 11.646, "alpha": 92.96, "beta": 108.37, "gamma": 108.12}, "sites": [["Mn", "2i", 0.2666, 0.2614, 0.3056], ["C", "2i", 0.2364, 0.2545, 0.4518], ["C", "2i", 0.2551, 0.4282, 0.3152], ["C", "2i", 0.2143, 0.4794, 0.9074], ["C", "2i", 0.2265, 0.4372, 0.0194], ["C", "2i", 0.2276, 0.3996, 0.8112], ["C", "2i", 0.2518, 0.3114, 0.0337], ["C", "2i", 0.2515, 0.2741, 0.8236], ["C", "2i", 0.2616, 0.2316, 0.9355], ["C", "2i", 0.2772, 0.9815, 0.3637], ["C", "2i", 0.2734, 0.122, 0.0913], ["C", "2i", 0.2804, 0.0229, 0.1716], ["C", "2i", 0.2941, 0.8551, 0.3418], ["C", "2i", 0.2947, 0.8967, 0.1422], ["C", "2i", 0.3038, 0.8122, 0.2294], ["C", "2i", 0.4346, 0.6678, 0.6273], ["O", "2i", 0.2126, 0.2512, 0.5456], ["O", "2i", 0.2546, 0.5377, 0.3279], ["O", "2i", 0.2424, 0.6173, 0.58], ["N", "2i", 0.2627, 0.2401, 0.1302], ["N", "2i", 0.2721, 0.0657, 0.2811], ["N", "2i", 0.2752, 0.1126, 0.9755], ["H", "2i", 0.1948, 0.5768, 0.893], ["H", "2i", 0.2157, 0.499, 0.0929], ["H", "2i", 0.2139, 0.4357, 0.7246], ["H", "2i", 0.2662, 1.0171, 0.4497], ["H", "2i", 0.2554, 0.2107, 0.7488], ["H", "2i", 0.2573, 0.0265, 0.921], ["H", "2i", 0.2936, 0.79, 0.4109], ["H", "2i", 0.2967, 0.8661, 0.0522], ["H", "2i", 0.3148, 0.7134, 0.2101], ["Br", "2i", 0.1642, 0.8373, 0.7851]], "relaxed_in": "r²SCAN+rVV10", "starting_structure": "a measured one from the Crystallography Open Database"}, "values": {"refractive_index_at_long_wavelengths": 1.94, "electronic_permittivity": 3.75, "refractive_index_at_589_nm": 2.04, "refractive_index_at_589_nm_by_polarisation": {"nearly perpendicular to the bc plane": 1.76, "at 34° from c": 2.04, "at 31° from b": 2.29}, "birefringence_at_long_wavelengths": 0.417, "birefringence_at_589_nm": 0.533, "abbe_number": 10, "onset_of_direct_absorption_at_1_per_μm_eV": 3.06, "onset_above_band_gap_eV": 0.09, "onset_of_direct_absorption_at_10_per_μm_eV": 3.23, "direct_absorption_at_589_nm_per_μm": 0, "efficiency_of_an_ideal_solar_cell_0.5_μm_thick_by_direct_absorption_percent": 3.8}, "ground_state": {"method": "r²SCAN+rVV10", "program": "dft", "energy_above_hull_meV_per_atom": 251, "magnetic_order": "none"}, "notes_on_the_results": {"notes": ["Every transition is moved up by 0.80 eV, which makes the least direct gap 3.04 eV, as in HSE06. The band gap in HSE06 is 2.97 eV, and without phonons nothing is absorbed between the two.", "The transition across r²SCAN+rVV10's least direct gap, at a point near k = (0.03, 0.37, −0.35), is weak: its Kane energy 2|p|²/m is 0.04 eV, as a mean over polarisations. The first transition at that point whose mean Kane energy is 1 eV or more lies 1.02 eV higher.", "Some polarisation reaches 1 per μm at 3.04 eV, and at 3.86 eV all of them do, a spread of 0.82 eV. The first polarisation lies at 22° from b and the last nearly perpendicular to the bc plane, 89° apart.", "Up to 10 eV, the mean ε₂, smoothed by 0.1 eV, has 6 peaks, of which the lowest in energy and the most prominent are 3.7 at 4.0 eV, 2.3 at 4.6 eV, 4.9 at 6.1 eV and 2.1 at 7.6 eV.", "Sunlight (AM1.5G) offers 2.0 mA/cm² above the band gap of 2.97 eV, of which a film 500 nm thick on a mirror, with no reflection at its front, absorbs 1.5 by direct transitions. With only the radiative loss of a perfect absorber with that gap, a film's efficiency would be 3.8%.", "The remaining notes are on the crystal's structure and ground state.", "Its volume ends 7% smaller than in the measured structure from which it began. The calculation leaves out thermal and zero-point expansion."]}, "run_times": {"this_property": ["HSE06 single point with band energies (64 atoms, 12 k-points, bands at 5 k-points): 42 s on 32 vCPUs (Intel Xeon).", "r²SCAN+rVV10 single point with independent-particle optics (64 atoms, 24 k-points, 12-point k-mesh for the optics, 301 bands, k·p interpolation between the k-points): 39 s on 16 vCPUs (AMD EPYC).", "r²SCAN+rVV10 single point with independent-particle optics (64 atoms, 24 k-points, 1 k-point for the optics, 95 empty bands): 64 s on 16 vCPUs (Intel Xeon).", "Together these used 50 vCPU-minutes."]}}